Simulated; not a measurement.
{"formula": "Ba3InS4Cl", "space_group": "I4/mcm", "property": "an insulator's gap by self-consistent GW, the same whatever the starting functional", "method": {"name": "QSGW, starting from the crystal as relaxed in r²SCAN+rVV10", "program": "VASP 6.6.1; our DFT code", "as_run": ["QSGW, by VASP on top of our DFT code's G₀W₀, on the structure that r²SCAN+rVV10 relaxed in our DFT code, without spin–orbit coupling or phonons. Starting from HSE06, the levels and orbitals are iterated in both G and the screening."], "by_quantity": ["band gap, least direct gap: QSGW"], "in_general": "Quasiparticle self-consistent GW iterates the levels and orbitals until they reproduce themselves, so it doesn't depend on the starting functional. Its screening lacks the attraction between electrons and holes and is too weak, so its gaps were 0.55 eV wider than measured ones on average over 154 crystals (Großmann and colleagues, 2025). Spin–orbit coupling and phonons, which both narrow gaps, are left out. Our DFT code calculates the first step and VASP the further cycles. Our own scripts extrapolate the first step in plane waves and k-points, add the cycles' change, corrected for their coarse mesh, and interpolate onto denser bands."}, "notes": ["QSGW, by VASP on top of our DFT code's G₀W₀, on the structure that r²SCAN+rVV10 relaxed in our DFT code, without spin–orbit coupling or phonons. Starting from HSE06, the levels and orbitals are iterated in both G and the screening."], "structure": {"cell": {"a": 8.335, "c": 14.435}, "sites": [["Ba", "4a", 0, 0, 0.25], ["Ba", "8h", 0.1533, 0.6533, 0], ["In", "4b", 0, 0.5, 0.25], ["S", "16l", 0.1597, 0.6597, 0.3574], ["Cl", "4c", 0, 0, 0]], "relaxed_in": "r²SCAN+rVV10", "starting_structure": "a measured one from the Crystallography Open Database"}, "values": {"band_gap_by_QSGW_in_eV": 5.14, "least_direct_gap_by_QSGW_in_eV": 5.25}, "notes_on_the_results": {"notes": ["Band gap by QSGW: 5.14 eV, indirect, from Γ to the zone-boundary point k = (0, 0, 1). The least direct gap is 5.25 eV, at the zone-boundary point k = (0, 0, 1). Here k is in the reciprocal axes of the conventional cell.", "Between the two edge states HSE06 gives a gap of 3.86 eV, one step of GW from it gives 4.75 and QSGW gives 5.14.", "Spin–orbit coupling changes r²SCAN's gap by under 0.02 eV, which isn't included."], "on_the_method": {"caveats": ["The numerical error is about ±0.14 eV, its largest part from interpolating between the mesh's k-points."], "uncertainty_of_the_calculation": {"band gap": "0.14 eV"}}}, "run_times": {"this_calculation": ["Our DFT code, G₀W₀@HSE06 quasiparticle energies with their ground state (18 atoms, 4 k-points, 1,213 bands, 100 eV screening cutoff): 1.8 min on 4 vCPUs (AMD EPYC).", "Our DFT code, G₀W₀@HSE06 quasiparticle energies with their ground state (18 atoms, 16 k-points, 1,213 bands, 100 eV screening cutoff): 1.8 min on 16 vCPUs (Intel Xeon).", "Our DFT code, G₀W₀@r²SCAN quasiparticle energies with their ground state, 2 runs (18 atoms, 1 k-point): 21 s (1,213 bands, 100 eV screening cutoff) and 37 s (1,307 bands, 105 eV screening cutoff) on 4 vCPUs (AMD EPYC).", "Our DFT code, G₀W₀@r²SCAN quasiparticle energies with their ground state (18 atoms, 1 k-point, 2,495 bands, 165 eV screening cutoff): 40 s on 16 vCPUs (Intel Xeon).", "Our DFT code, G₀W₀@r²SCAN quasiparticle energies with their ground state (18 atoms, 1 k-point, 4,856 bands, 260 eV screening cutoff): 59 s on 60 vCPUs (AMD EPYC).", "Our DFT code, r²SCAN+rVV10 single point with band energies (18 atoms, 16 k-points, bands at 2 k-points): 9 s on 4 vCPUs (AMD EPYC).", "Our DFT code, r²SCAN single point, 2 runs (18 atoms): 8 s (16 k-points) and 17 s (75 k-points) on 4 vCPUs (AMD EPYC).", "Our DFT code, r²SCAN single point with band energies (18 atoms, 16 k-points, bands at 38 k-points): 10 s on 16 vCPUs (AMD EPYC).", "Our DFT code, r²SCAN single point with band energies, 2 runs (18 atoms, 16 k-points): 15 s (bands at 13 k-points) and 15 s (bands at 6 k-points) on 4 vCPUs (AMD EPYC).", "Our DFT code, r²SCAN+SOC single point with band energies (18 atoms, 16 k-points, with a search for the band edges over many further k-points): 45 s on 16 vCPUs (AMD EPYC)."]}}